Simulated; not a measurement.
{"material": "amorphous SiO₂/largely crystalline HfO₂ with an oxide layer of 50% Ga and 50% Ti", "family": "dipole layers between amorphous silica and largely crystalline hafnia", "design": {"dopant": "Ga", "codopant": "Ti", "share": 50}, "added_cations_1e14_per_cm2": {"Ga": 3.63, "Ti": 3.63}, "method": "Learned potentials made this structure. NEP89 quenched the two films, and PET-MAD relaxed them, and then, with every mass set to 25 u, melted the middle of the stack at 5000 K, held it at 3200 K for 4.5 ps, cooled it to 1400 K in 9 ps and then to 100 K, and relaxed it. r²SCAN at 500 eV (PAW, Γ point, dipole correction) then relaxed it for up to 12 steps, towards 0.12 eV/Å. Atoms tagged 0 stayed where the potentials put them, and those tagged 2 moved as one body. The undoped stacks' and crystalline oxides' values were calculated beforehand in the DFT code, with the same PAW files. A threshold shift is the vacuum step of a blank, which is the same stack with a layer of HfO₂, less this stack's.", "check_against_measurements": "This method missed its check: for six elements, differences between mean shifts were 0.32 V off, where 0.25 was allowed and predicting no change gives 0.44. That supports a large change's direction, and not its size. The other quantities are unchecked. No measured shift was compared for Ga. Measured with Ti alone, in other stacks: about +0.25 V for 1 nm of its oxide (Maeng et al., Applied Physics Letters 96, 082905, 2010).", "limits": "There is no silicon channel, gate metal or fixed charge, and the layer was put at the interface by hand. The potentials have no explicit long-range electrostatics. PET-MAD's energies favour large dipoles more than r²SCAN's do, so it probably exaggerates differences between layers. The slab's free faces can set its gap. The melt's height is fixed by an assumed volume for each oxide, which the added thickness mostly repeats.", "note": "This is one small glass. Its step scatters from glass to glass by 0.6 to 1.2 V, depending on the layer, so only the mean of many is a prediction. A state's shares are as the DFT code divides it among the atoms, and another division would give other shares.", "zero_of_the_shifts": "The blank only adds HfO₂ to HfO₂, which should shift nothing, yet its vacuum step lies 0.26 ± 0.05 V from that of the stack with no layer, for an unknown cause. So the zero of these shifts is unsure by about that much, and those from the blank were mostly more negative than the measured ones.", "threshold_shift_of_all_cells_V": {"mean": 0.102, "standard_error": 0.063, "cells": 127, "mean_from_the_stack_with_no_layer": 0.364}, "r2SCAN": {"vacuum_step_hafnia_less_silica_eV": -1.726, "slab_gap_eV": 2.981, "highest_filled_state_shares": {"O": 0.95, "Si": 0.01, "Hf": 0.02, "Ti": 0.01, "Ga": 0.02}, "lowest_empty_state_shares": {"O": 0.18, "Si": 0.0, "Hf": 0.04, "Ti": 0.78, "Ga": 0.0}, "threshold_shift_V": 0.46, "largest_force_left_eV_per_angstrom": 0.052, "dopants": {"Ga": {"effective_coordination_number": 4.4, "oxygen_bond_angstrom": 1.881, "share_of_its_oxygens_on_Si": 0.33, "share_of_its_oxygens_on_Hf": 0.67}, "Ti": {"effective_coordination_number": 4.53, "oxygen_bond_angstrom": 1.886, "share_of_its_oxygens_on_Si": 0.13, "share_of_its_oxygens_on_Hf": 0.87}}, "Si_O_Si_bridges": 43, "oxygens_on_one_Si": 10, "O_O_bonds": 0}, "structure_from_the_learned_potentials": {"cell_angstrom": [10.5, 10.5, 29.0], "elements": "O O Si O O O O O O Si Si O Si Si Si O O O Si O O O Si O O O Si Si O O Si O O O Si O Si O O Si O O O O O Si O Si O Si Si O O Si Si Si O O O O O Si O O O O Si Si O O O O Hf O O Hf Hf O O Hf O O O Hf O O O O O O O O O Hf O O O Hf Hf O O Hf O Hf O O Hf O Hf O Hf O O O Hf O Hf Hf O O O O O Hf Hf O Hf Hf Hf Hf O O O O O O Hf O O O O Hf O O Ti Ga O Ga Ga O O O O O O O Ti Ti O O Ga O O O O Ti", "tags": "0111101110000010111110111110000101101110001000100110001101101110110101012112212111112221121122221122211112222121211112222211211211111122112222221111111111111111111111", "positions_angstrom": [[4.499, 5.243, 8.187], [1.671, 2.881, 10.238], [5.391, 4.486, 12.091], [9.633, 7.487, 16.744], [9.538, 10.31, 16.306], [5.368, 9.921, 8.016], [6.545, 4.629, 13.209], [9.442, 0.302, 9.575], [9.652, 5.69, 11.114], [0.792, 3.009, 8.837], [7.914, 2.068, 6.563], [8.447, 5.785, 8.696], [2.76, 0.124, 5.822], [0.438, 2.083, 6.052], [8.805, 6.599, 10.076], [2.792, 8.955, 5.409], [1.48, 6.086, 12.278], [9.616, 8.009, 9.793], [0.04, 5.445, 12.429], [7.484, 7.074, 10.908], [3.199, 10.339, 12.168], [0.823, 3.657, 5.668], [3.827, 9.135, 11.327], [5.819, 1.095, 9.991], [7.369, 9.28, 9.662], [7.871, 2.046, 11.15], [1.112, 2.584, 11.765], [3.788, 9.513, 8.21], [1.086, 4.467, 8.118], [6.609, 2.054, 5.558], [2.963, 7.455, 6.24], [3.239, 7.829, 12.065], [4.731, 3.863, 5.932], [5.302, 2.914, 11.766], [4.718, 5.94, 9.591], [4.02, 1.155, 5.404], [3.005, 6.265, 11.834], [8.911, 9.73, 11.81], [5.46, 7.358, 9.308], [8.201, 5.135, 7.239], [9.337, 1.757, 5.81], [6.716, 5.608, 6.67], [10.401, 1.478, 11.667], [8.079, 3.522, 7.267], [2.84, 0.066, 7.442], [6.01, 0.874, 8.432], [5.676, 5.137, 10.621], [5.057, 2.26, 6.09], [9.622, 5.495, 6.469], [9.272, 1.67, 10.445], [6.279, 1.668, 11.43], [3.342, 8.028, 7.717], [1.396, 0.926, 5.362], [5.08, 5.308, 6.657], [2.633, 0.656, 13.426], [6.011, 7.532, 15.325], [7.493, 1.018, 7.753], [2.253, 2.112, 12.774], [3.992, 5.205, 12.589], [1.676, 6.366, 6.257], [3.24, 6.03, 10.244], [6.41, 8.166, 10.341], [9.791, 2.903, 9.528], [4.261, 6.503, 5.859], [3.421, 9.474, 9.796], [5.819, 3.486, 16.088], [0.707, 5.04, 6.606], [8.895, 9.421, 10.237], [0.707, 1.94, 7.634], [0.329, 3.818, 12.562], [5.08, 1.998, 7.703], [6.102, 0.63, 12.581], [9.127, 4.724, 22.099], [0.387, 4.755, 18.054], [0.91, 7.89, 18.818], [3.875, 2.137, 23.204], [7.375, 2.138, 23.206], [3.73, 4.767, 18.012], [5.624, 6.086, 23.579], [9.525, 10.417, 13.574], [2.295, 10.205, 19.964], [5.914, 8.188, 16.829], [7.475, 9.864, 18.028], [9.47, 8.92, 18.047], [0.371, 8.86, 21.823], [9.128, 3.282, 23.628], [3.875, 8.86, 21.82], [3.863, 0.695, 14.474], [5.716, 2.198, 19.454], [3.879, 6.138, 21.621], [5.814, 0.545, 16.006], [1.961, 9.162, 16.462], [7.369, 8.858, 21.821], [9.12, 9.972, 22.106], [7.373, 6.14, 21.621], [9.12, 0.838, 23.578], [9.046, 2.296, 19.719], [0.251, 6.128, 19.478], [5.623, 9.976, 22.109], [7.379, 3.61, 21.812], [2.124, 3.279, 23.622], [0.309, 1.222, 19.528], [5.62, 10.192, 19.928], [5.476, 3.673, 18.006], [9.075, 4.901, 19.934], [0.375, 6.14, 21.619], [5.628, 4.726, 22.097], [5.624, 0.841, 23.585], [0.372, 7.383, 23.209], [9.196, 10.234, 19.943], [3.873, 7.384, 23.209], [9.975, 8.606, 14.034], [9.119, 8.528, 23.633], [5.578, 4.934, 19.942], [9.072, 3.603, 18.04], [2.106, 5.412, 20.028], [7.378, 6.145, 19.532], [0.373, 2.136, 23.203], [2.123, 6.084, 23.575], [3.877, 3.608, 21.811], [2.123, 0.837, 23.576], [0.371, 0.889, 21.619], [5.847, 7.462, 19.464], [7.446, 0.948, 19.444], [7.37, 7.384, 23.21], [8.907, 7.4, 19.342], [1.942, 3.276, 17.473], [2.123, 9.971, 22.104], [6.845, 4.826, 15.139], [3.921, 6.119, 19.486], [7.291, 4.848, 17.97], [0.122, 2.304, 17.73], [3.943, 2.312, 17.644], [9.871, 5.649, 13.906], [3.881, 0.889, 21.622], [2.123, 8.527, 23.632], [3.881, 1.138, 19.487], [9.906, 1.925, 14.444], [7.37, 0.89, 21.622], [0.375, 3.609, 21.809], [5.62, 8.531, 23.638], [2.127, 4.723, 22.097], [9.124, 6.086, 23.577], [5.626, 3.284, 23.624], [10.234, 3.622, 14.735], [5.866, 10.418, 14.204], [8.791, 4.079, 15.877], [9.366, 7.238, 14.973], [7.684, 0.543, 16.362], [7.779, 0.077, 14.539], [0.593, 10.285, 18.134], [3.622, 7.881, 18.575], [5.432, 8.874, 11.39], [3.97, 10.254, 17.925], [7.54, 6.89, 15.042], [5.298, 6.09, 15.43], [0.899, 0.081, 16.078], [5.441, 8.905, 18.381], [7.74, 1.977, 17.601], [1.25, 3.816, 15.642], [4.029, 0.936, 16.326], [5.542, 8.616, 14.267], [2.11, 2.281, 19.434], [2.113, 1.396, 16.429], [1.256, 0.082, 14.118], [2.209, 9.098, 18.298]]}, "structure_after_r2SCAN": {"cell_angstrom": [10.5, 10.5, 29.0], "elements": "O O Si O O O O O O Si Si O Si Si Si O O O Si O O O Si O O O Si Si O O Si O O O Si O Si O O Si O O O O O Si O Si O Si Si O O Si Si Si O O O O O Si O O O O Si Si O O O O Hf O O Hf Hf O O Hf O O O Hf O O O O O O O O O Hf O O O Hf Hf O O Hf O Hf O O Hf O Hf O Hf O O O Hf O Hf Hf O O O O O Hf Hf O Hf Hf Hf Hf O O O O O O Hf O O O O Hf O O Ti Ga O Ga Ga O O O O O O O Ti Ti O O Ga O O O O Ti", "tags": "0111101110000010111110111110000101101110001000100110001101101110110101012112212111112221121122221122211112222121211112222211211211111122112222221111111111111111111111", "positions_angstrom": [[4.499, 5.243, 8.187], [1.76, 2.84, 10.168], [5.593, 4.528, 12.05], [9.962, 7.526, 16.62], [9.869, 10.33, 16.154], [5.368, 9.921, 8.016], [6.819, 4.707, 13.088], [9.544, 0.322, 9.516], [9.818, 5.723, 11.023], [0.792, 3.009, 8.837], [7.914, 2.068, 6.563], [8.447, 5.785, 8.696], [2.76, 0.124, 5.822], [0.438, 2.083, 6.052], [8.906, 6.617, 10.025], [2.792, 8.955, 5.409], [1.672, 6.027, 12.232], [9.704, 8.022, 9.698], [0.208, 5.444, 12.323], [7.612, 7.103, 10.893], [3.414, 10.433, 12.073], [0.823, 3.657, 5.668], [3.929, 9.136, 11.307], [5.858, 1.136, 9.986], [7.464, 9.312, 9.626], [7.977, 2.032, 11.146], [1.252, 2.562, 11.703], [3.788, 9.513, 8.21], [1.086, 4.467, 8.118], [6.609, 2.054, 5.558], [2.963, 7.455, 6.24], [3.311, 7.908, 12.161], [4.731, 3.863, 5.932], [5.458, 2.936, 11.831], [4.859, 5.958, 9.553], [4.02, 1.155, 5.404], [3.196, 6.334, 11.866], [9.061, 9.743, 11.744], [5.65, 7.33, 9.194], [8.201, 5.135, 7.239], [9.337, 1.757, 5.81], [6.716, 5.608, 6.67], [10.544, 1.44, 11.636], [8.079, 3.522, 7.267], [2.84, 0.066, 7.442], [6.01, 0.874, 8.432], [5.819, 5.106, 10.542], [5.057, 2.26, 6.09], [9.622, 5.495, 6.469], [9.365, 1.646, 10.442], [6.385, 1.675, 11.413], [3.342, 8.028, 7.717], [1.396, 0.926, 5.362], [5.08, 5.308, 6.657], [2.886, 0.721, 13.352], [6.317, 7.544, 15.234], [7.493, 1.018, 7.753], [2.421, 2.161, 12.71], [4.234, 5.297, 12.585], [1.676, 6.366, 6.257], [3.433, 6.176, 10.274], [6.533, 8.16, 10.268], [9.832, 2.93, 9.572], [4.261, 6.503, 5.859], [3.444, 9.427, 9.792], [6.207, 3.504, 15.952], [0.707, 5.04, 6.606], [9.003, 9.433, 10.17], [0.707, 1.94, 7.634], [0.458, 3.81, 12.453], [5.08, 1.998, 7.703], [6.251, 0.569, 12.502], [9.497, 4.766, 21.966], [0.749, 4.793, 17.93], [1.258, 7.928, 18.682], [4.246, 2.179, 23.072], [7.746, 2.18, 23.074], [4.106, 4.83, 17.866], [5.995, 6.128, 23.447], [9.818, 10.414, 13.464], [2.646, 10.253, 19.837], [6.234, 8.24, 16.715], [7.83, 9.898, 17.902], [9.814, 8.952, 17.925], [0.742, 8.903, 21.69], [9.498, 3.324, 23.496], [4.245, 8.902, 21.687], [4.129, 0.753, 14.378], [6.075, 2.223, 19.306], [4.249, 6.18, 21.488], [6.125, 0.561, 15.906], [2.295, 9.24, 16.347], [7.74, 8.901, 21.689], [9.49, 10.015, 21.974], [7.743, 6.182, 21.488], [9.491, 0.88, 23.446], [9.397, 2.332, 19.601], [0.62, 6.167, 19.347], [5.993, 10.018, 21.976], [7.75, 3.652, 21.68], [2.494, 3.322, 23.49], [0.667, 1.274, 19.402], [5.978, 10.218, 19.799], [5.839, 3.711, 17.863], [9.443, 4.941, 19.805], [0.746, 6.183, 21.487], [5.998, 4.768, 21.965], [5.994, 0.883, 23.453], [0.742, 7.425, 23.076], [9.557, 10.269, 19.816], [4.244, 7.426, 23.076], [10.283, 8.596, 13.867], [9.49, 8.57, 23.501], [5.939, 4.962, 19.813], [9.426, 3.642, 17.916], [2.476, 5.446, 19.894], [7.742, 6.18, 19.406], [0.744, 2.179, 23.07], [2.493, 6.126, 23.443], [4.248, 3.65, 21.678], [2.494, 0.88, 23.443], [0.742, 0.931, 21.487], [6.204, 7.481, 19.326], [7.806, 0.979, 19.314], [7.74, 7.426, 23.078], [9.267, 7.432, 19.214], [2.283, 3.347, 17.322], [2.493, 10.014, 21.971], [7.194, 4.865, 15.005], [4.289, 6.153, 19.351], [7.648, 4.883, 17.851], [0.474, 2.344, 17.606], [4.292, 2.371, 17.514], [10.06, 5.653, 13.804], [4.251, 0.931, 21.489], [2.493, 8.569, 23.499], [4.224, 1.195, 19.359], [10.22, 1.941, 14.384], [7.741, 0.932, 21.49], [0.746, 3.652, 21.676], [5.991, 8.573, 23.505], [2.497, 4.766, 21.965], [9.494, 6.128, 23.445], [5.996, 3.326, 23.491], [10.538, 3.647, 14.63], [6.158, 10.393, 14.132], [9.139, 4.119, 15.797], [9.678, 7.267, 14.859], [8.004, 0.568, 16.24], [8.073, 0.088, 14.422], [0.928, 10.333, 18.013], [3.977, 7.938, 18.484], [5.514, 8.807, 11.308], [4.293, 10.312, 17.806], [7.85, 6.94, 14.946], [5.636, 6.09, 15.374], [1.213, 0.164, 15.98], [5.756, 8.937, 18.275], [8.102, 2.002, 17.474], [1.574, 3.878, 15.502], [4.351, 0.989, 16.209], [5.811, 8.604, 14.17], [2.466, 2.331, 19.3], [2.444, 1.478, 16.307], [1.528, 0.102, 14.034], [2.552, 9.149, 18.169]]}, "run_times": ["melt and quench of 2 cells with the learned potential PET-MAD, 64 runs (166 atoms): 3,446 to 5,649 s each on 4 vCPUs (AMD EPYC).", "r²SCAN relaxation, 128 runs (166 atoms): 92 to 744 s each on 16 vCPUs (AMD EPYC, Intel Xeon).", "HSE06 single point, 4 runs (166 atoms): 446 to 1,304 s each on 16 vCPUs (AMD EPYC, Intel Xeon)."]}